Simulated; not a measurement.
{"formula": "Co5Ni2Pt", "space_group": "Pmmn", "property": "plasma frequency and Fermi velocity", "method": {"name": "r²SCAN", "program": "The DFT code and BoltzTraP2 26.3.1", "known_error": "In our tests on 28 metals, its plasma frequencies missed the measured ones by 13% in the median and were mostly too high, most of all in the magnets Fe and FeSn, at 1.7 and 2.6 times the measured."}, "notes": ["BoltzTraP2 interpolated the bands from 3584 irreducible k-points. The sums over the Fermi surface are at 300 K, without spin–orbit coupling. The plasma frequency is Drude's, unscreened. All electrons are taken to have one mean free path λ, which isn't calculated. Correlations that make electrons heavier are left out.", "These are the figures of the magnetic order that is given, and can change much with that order.", "The remaining notes are on the crystal's structure and ground state.", "r²SCAN puts the magnetic metals Cr, Fe and Co too low in energy beside many of their compounds, so one that has been made can seem unstable, most of all where that element is among its competing phases.", "r²SCAN can give a metal moments that are too large, or that the real one lacks, and can choose the wrong order."], "structure": {"origin_choice": 2, "cell": {"a": 4.057, "b": 10.174, "c": 4.381}, "sites": [["Co", "2a", 0.25, 0.25, 0.1872], ["Co", "4e", 0.25, 0.005, 0.168], ["Co", "4e", 0.25, 0.618, 0.6646], ["Ni", "4e", 0.25, 0.1218, 0.6684], ["Pt", "2b", 0.25, 0.75, 0.1651]], "relaxed_in": "r²SCAN", "starting_structure": "a calculated one from the Alexandria database"}, "values": {"plasma_frequency_eV": 5.0, "rms_fermi_velocity_1e5_m_per_s": 4.04, "resistivity_times_mean_free_path_1e-16_ohm_m2": 11.5, "lowest_plasma_frequency_eV": 4.64, "highest_plasma_frequency_eV": 5.2, "resistivity_times_mean_free_path_along_best_axis_1e-16_ohm_m2": 10.4, "resistivity_times_mean_free_path_along_worst_axis_1e-16_ohm_m2": 12.4, "spin_polarisation_of_current_percent": 73}, "ground_state": {"method": "r²SCAN", "program": "dft", "energy_above_hull_meV_per_atom": 32, "magnetic_order": "ferromagnetic"}, "notes_on_the_results": {"notes": ["The plasma frequency is 5.20 eV along b, 5.13 along c and 4.64 along a, with a root mean square of 5.00.", "The resistivity times λ is 10.4 × 10⁻¹⁶ Ω m² along b, 11.7 along c and 12.4 along a, with a harmonic mean of 11.5.", "The mean plasma frequency is 4.65 eV for the majority spin and 1.83 eV for the minority spin, which add in squares. In these sums the two spins have 0.13 and 0.53 states per eV and atom, with root-mean-square velocities of 8.37 and 1.65 × 10⁵ m/s. With one relaxation time, the current's spin polarisation is 73%, in favour of the majority spin."]}, "run_times": {"this_property": ["r²SCAN single point with band energies, 34 runs (16 atoms, 504 k-points, spin-polarised): from 32 s (bands at 170 k-points) to 2.4 min (bands at 210 k-points) on 16 vCPUs, summing to 39 min.", "BoltzTraP2, band interpolation and Boltzmann transport, 4 runs (16 atoms): from 26 s (24 bands, 90 irreducible k-points) to 47 s (26 bands, 1,320 irreducible k-points) on 4 vCPUs (Intel Xeon), summing to 2.4 min.", "BoltzTraP2, band interpolation and Boltzmann transport (16 atoms, 26 bands, 3,584 irreducible k-points): 91 s on 32 vCPUs (AMD EPYC).", "Together these used 11 vCPU-hours."]}}